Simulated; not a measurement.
{"series": "Guests put into the same voids of amorphous Ta₄₀W₃₅Si₂₅, in which only the guest changes", "guest": "Li", "host": "amorphous Ta₄₀W₃₅Si₂₅", "what": "One extra Li atom, put in turn into each cell's roomiest void and the roomiest that lies 4.5 Å or more from that, and the lowest way that was found out of the place in which it comes to rest. That can be the site of a host atom, which it has pushed away. These are single hops, often uphill or with neighbours moving too, and not a path across the film.", "method": "Plane-wave PAW DFT in our DFT code, in neutral cells at the host's own lattice, with a Gaussian smearing of 0.1 eV and no vibrational terms. r²SCAN relaxed the atoms to about 0.025 eV/Å, and ran climbing-image elastic bands to 0.06, at the one k-point (¼, ¼, ¼) and without the program's default test that a top has only one unstable direction. Its energies are single points with a search for lower electronic states, on a shifted 2×2×2 mesh, with a smooth cutoff centred on 510 eV, and are extrapolated to no smearing. PBEsol and RPBE have the same structures, scaled to the host's volume in that functional, with no relaxation or search of their own, so a very low barrier can come out negative. They start from r²SCAN's state, or for a foreign guest from V to Ni afresh, with a moment on it.", "search": "The learned potential PET-MAD-S 1.6 let the guest fall, up to six times, to any lower state that it found within 2 Å or behind a barrier under 0.3 eV. It then pulled it in up to 16 directions until it rested in a well 2 Å or more away, and relaxed up to six of those paths. r²SCAN ran up to four of the lowest. From r²SCAN's start, another learned potential then made bands to up to 32 points around the guest, and r²SCAN ran up to three of the lowest. Where r²SCAN met a lower start, both searches proposed again from there, for up to six rounds in all. r²SCAN's lowest band from the last start that moves the guest 1.8 Å or more is given, with any that ends in a well preferred. In 1 of the voids a like guest's result pointed to a much lower path or site, so its path, or its whole structure with this guest in its place, was tried too, with more rounds from any lower start. ", "definitions": "The solution energy is the cell's with the guest, less the host's and that of an atom of the guest's element. Where the host relaxed to a lower state once the guest was taken out, that state is the reference (host_settled_by_eV). The barrier is the path's top over its start, and the top over the element is the sum of those two. Any settling of the glass along the path counts in its top and end. An element's reference is its crystal, relaxed in each functional: body-centred cubic Li. A rate is (kT/h) exp(−barrier/kT), with that prefactor assumed, for a guest that is already at the start. It ignores the hop back, and so is no rate of diffusion. Neighbours lie within 0.45 Å of the sum of the two covalent radii. Charges and volumes are Bader's, and are null where the program warned of unstable basins at or beside the guest, and for Be, whose charges proved erratic. Moments are Hirshfeld's, and in a host that is otherwise no magnet a small one on the cell alone may be an artefact. atoms_near lists those within 3.6 Å of the guest, by their x, y and z from it in Å. band is at the one k-point, and gives each image's distance of the guest from its start in Å, and its energy in eV. Of the other bands, an unfinished one was usually stopped as too high, so its top is no saddle, and one to no well ends under 0.05 eV below its top. band's_warnings are the program's own codes. estimated_change_at_a_relaxed_volume_eV comes from the pressures and the bulk modulus, and isn't included in any value.", "lab_check": "This missed its check. It rests on three loose measurements of Cu's activation energy, with a mark of 25% on average. The last probably includes the energy of solution, and our mean top over the element is 58% under it. We found no value that we could use for amorphous Ta–N, Ta–Si–N, Ti–Si–N, W–N or a carbide. In 32 scored cases in metallic glasses the same barrier was on average 53% off, and too low in all. So these single hops' barriers and rates shouldn't be taken for those of long-range diffusion. No solution energy was checked.", "known_errors": "Sites differ, so in nitrides and carbides a case's mean solution energy has a standard error of about 0.24 eV (34% of its typical size), and its mean barrier one of 0.23 eV (18%). In other hosts those are 0.16 eV (26%) and 0.18 eV (16%). A missed path leaves a barrier too high, and a missed site leaves a solution energy too high and usually its barrier too low. A settling of the glass that no run exposed counts as binding, and leaves a solution energy too low. The later rounds of the search lowered the first round's top by over 0.1 eV in 161 of 791 voids. In 5% of hops the motion across the top is chiefly the host's, so the barrier of the guest's own step may differ. In 15 cases, a search twice as hard from another seed moved 90 solution energies by a mean of 0.24 eV (31% of their mean size): 22 down and 14 up by over 0.1 eV, and at worst by 2.0. It moved 88 barriers by a mean of 0.29 eV (22% of their mean size): 22 down and 24 up by over 0.1 eV, and at worst by 2.5. It moved those 15 cases' mean barriers by a mean of 0.16 eV (12% of their mean size). Going from the one k-point to the mesh moved 1309 barriers of voids and vacancies by a mean of 0.05 eV (5% of their mean size), and a 3×3×3 mesh then moved 16 voids' barriers by a mean of 0.02 eV (1% of their mean size). VASP's r²SCAN, on the same structures, differed from 23 barriers by a mean of 0.005 eV (0.5% of their mean size). The test of a top's order left 13 voids' barriers unchanged, 12 of them in metallic glasses. Three more, in trial cells of nitrides, gave no comparison, as the repeat found a lower start. No larger cell was tried.", "the_host": {"cells": "3 periodic cells with no surface, chosen from four or five for a low energy and no strong Bragg peak, though so small a cell can be partly ordered or demixed. Learned potentials quenched them from the melt (NEP89, under 1 GPa, at about 4 and 60 K/ps). The learned PET-MAD-S 1.6 annealed each briefly and kept whichever of 570 or more local disturbances, swaps of unlike atoms among them, lowered it, and r²SCAN relaxed it to about zero stress. Such a glass can still settle further, and a deposited film can be more porous, less pure or crystalline.", "atoms_in_a_cell": {"Si": 25, "Ta": 40, "W": 35}, "in_r²SCAN_without_spin": {"density_g_cm3": 14.7, "one_cell's_rough_bulk_modulus_GPa": 240, "states_at_the_Fermi_level_per_eV_and_atom": 0.52, "mean_Bader_charges_e": {"Si": -0.92, "Ta": 0.78, "W": -0.23}}}, "over_the_voids": {"solution_energy_eV": {"count": 6, "mean": {"r²SCAN": 0.88, "PBEsol": 0.81, "RPBE": 0.88}, "r²SCAN's_range": [0.53, 1.36], "r²SCAN's_standard_error": 0.13, "methods'_agreement_beyond_0.05_eV": {"on_each_member's_sign": {"agree": 6, "disagree": 0}, "on_each_pair's_order": {"agree": 12, "disagree": 0, "too_close_to_tell": 3}}}, "barrier_eV": {"count": 6, "mean": {"r²SCAN": 1.16, "PBEsol": 1.14, "RPBE": 1.1}, "r²SCAN's_range": [0.74, 2.08], "r²SCAN's_standard_error": 0.21, "methods'_agreement_beyond_0.05_eV": {"on_each_member's_sign": {"agree": 6, "disagree": 0}, "on_each_pair's_order": {"agree": 10, "disagree": 0, "too_close_to_tell": 5}}}, "top_over_the_element_eV": {"count": 6, "mean": {"r²SCAN": 2.04, "PBEsol": 1.95, "RPBE": 1.97}, "r²SCAN's_range": [1.45, 2.92], "r²SCAN's_standard_error": 0.23, "methods'_agreement_beyond_0.05_eV": {"on_each_member's_sign": {"agree": 6, "disagree": 0}, "on_each_pair's_order": {"agree": 13, "disagree": 0, "too_close_to_tell": 2}}}}, "voids": [{"cell": 1, "solution_energy_eV": {"r²SCAN": 0.53, "PBEsol": 0.54, "RPBE": 0.58}, "barrier_eV": {"r²SCAN": 0.92, "PBEsol": 0.92, "RPBE": 0.88}, "top_over_the_element_eV": {"r²SCAN": 1.45, "PBEsol": 1.45, "RPBE": 1.46}, "end_over_start_eV": {"r²SCAN": 0.08, "PBEsol": 0.09, "RPBE": 0.06}, "log10_of_the_hop's_rate_per_s": {"100 °C": {"r²SCAN": 0.5, "PBEsol": 0.5, "RPBE": 1.1, "spread": 0.6}, "400 °C": {"r²SCAN": 6.3, "PBEsol": 6.3, "RPBE": 6.6, "spread": 0.3}}, "in_r²SCAN": {"start's_distance_from_the_void_Å": 0.3, "at_the_start": {"neighbours": {"Si": {"count": 3, "shortest_Å": 2.18, "mean_Å": 2.31}, "Ta": {"count": 3, "shortest_Å": 2.59, "mean_Å": 2.64}, "W": {"count": 3, "shortest_Å": 2.37, "mean_Å": 2.55}}, "charge_e": 0.78, "volume_Å³": 2.4, "moment_μB": 0.0, "atoms_near": "Si 1.44 1.56 -0.52; Si -0.19 -2.13 -0.70; W -2.20 -0.55 -0.67; Si -1.75 0.55 1.69; W 1.15 0.99 2.05; Ta 2.42 -0.90 0.25; Ta -0.41 -1.70 1.96; Ta -1.16 2.42 -0.25; W -0.50 0.18 -2.68; Ta 1.49 -1.76 -2.68"}, "host_atoms_displaced_over_1_Å_at_the_start": {}, "rise_in_the_cell's_pressure_on_insertion_GPa": 1.13, "estimated_change_at_a_relaxed_volume_eV": {"solution_energy": -0.03, "barrier": -0.03}, "at_the_top": {"neighbours": {"Si": {"count": 2, "shortest_Å": 2.28, "mean_Å": 2.33}, "Ta": {"count": 4, "shortest_Å": 2.5, "mean_Å": 2.81}, "W": {"count": 3, "shortest_Å": 2.41, "mean_Å": 2.63}}, "charge_e": 0.79, "volume_Å³": 2.7, "moment_μB": 0.0, "atoms_near": "Si 1.25 1.88 -0.29; Si -1.29 -1.99 -0.19; W -2.36 0.19 -0.46; Ta 2.40 -0.47 0.53; Ta -0.56 -1.26 2.30; W -0.69 0.70 -2.50; W 1.00 1.32 2.26; Si -1.87 1.02 2.01; Ta 1.22 -1.29 -2.35; Ta -1.33 2.80 0.00"}, "moving_most_across_the_top": "Si, 2.4 Å from the guest", "at_the_end": {"neighbours": {"Si": {"count": 4, "shortest_Å": 2.21, "mean_Å": 2.25}, "Ta": {"count": 5, "shortest_Å": 2.5, "mean_Å": 2.79}, "W": {"count": 2, "shortest_Å": 2.69, "mean_Å": 2.91}}, "charge_e": 0.79, "volume_Å³": 2.5, "moment_μB": 0.0}, "jump_Å": 3.38, "neighbours_left_behind": 6, "other_atoms_that_moved_over_1_Å": [], "band": [[0.0, 0.0], [0.3, 0.42], [0.6], [1.1, 0.71], [1.9, 0.35], [2.4, 0.28], [3.0, 0.13], [3.0, 0.26], [3.2, 0.68], [3.3, 0.54], [3.4, 0.06]], "other_bands'_tops_eV": ["1.05", "1.49 (unfinished)", "2.07 (unfinished)", "1.46 (unfinished)"], "moved_with_spin": false, "rise_in_the_cell's_pressure_from_start_to_top_GPa": 0.48}}, {"cell": 1, "doubts": ["Some of these results are doubtful; see the notes after them."], "solution_energy_eV": {"r²SCAN": 0.56, "PBEsol": 0.53, "RPBE": 0.58}, "barrier_eV": {"r²SCAN": 0.96, "PBEsol": 0.94, "RPBE": 0.98}, "top_over_the_element_eV": {"r²SCAN": 1.51, "PBEsol": 1.47, "RPBE": 1.56}, "end_over_start_eV": {"r²SCAN": 0.16, "PBEsol": 0.25, "RPBE": 0.29}, "log10_of_the_hop's_rate_per_s": {"100 °C": {"r²SCAN": 0.0, "PBEsol": 0.2, "RPBE": -0.3, "spread": 0.5}, "400 °C": {"r²SCAN": 6.0, "PBEsol": 6.1, "RPBE": 5.8, "spread": 0.3}}, "in_r²SCAN": {"start's_distance_from_the_void_Å": 0.6, "at_the_start": {"neighbours": {"Si": {"count": 3, "shortest_Å": 2.15, "mean_Å": 2.28}, "Ta": {"count": 4, "shortest_Å": 2.43, "mean_Å": 2.8}, "W": {"count": 4, "shortest_Å": 2.68, "mean_Å": 2.84}}, "charge_e": 0.79, "volume_Å³": 2.6, "moment_μB": 0.0, "atoms_near": "Si 0.11 -1.35 1.68; Si -0.85 -1.40 -1.53; Ta 1.50 1.48 -1.20; Si -0.44 2.37 0.41; W -2.03 0.82 1.56; Ta -1.77 1.20 -1.71; W 0.48 1.11 2.59; W -2.36 -1.58 0.60; W 2.01 -1.19 -1.74; Ta 2.64 -0.77 1.16; Ta 0.66 -2.98 -0.24; Si 2.51 1.85 1.19; W 0.08 -0.04 -3.38"}, "host_atoms_displaced_over_1_Å_at_the_start": {}, "rise_in_the_cell's_pressure_on_insertion_GPa": 0.98, "estimated_change_at_a_relaxed_volume_eV": {"solution_energy": -0.02, "barrier": 0.0}, "at_the_top": {"neighbours": {"Si": {"count": 3, "shortest_Å": 2.16, "mean_Å": 2.29}, "Ta": {"count": 4, "shortest_Å": 2.45, "mean_Å": 2.77}, "W": {"count": 4, "shortest_Å": 2.74, "mean_Å": 2.84}}, "charge_e": 0.8, "volume_Å³": 2.6, "moment_μB": 0.0, "atoms_near": "Si 0.09 -1.31 1.71; Si -0.86 -1.39 -1.57; Si -0.51 2.35 0.38; Ta 1.57 1.45 -1.21; Ta -1.87 1.09 -1.63; W -2.02 0.84 1.65; W -2.29 -1.52 0.59; W 0.50 1.13 2.62; Ta 2.57 -0.72 1.16; W 1.97 -1.21 -1.76; Ta 0.62 -2.92 -0.22; Si 2.54 1.91 1.15; W 0.01 0.09 -3.42"}, "moving_most_across_the_top": "Si, 5.5 Å from the guest", "at_the_end": {"neighbours": {"Si": {"count": 3, "shortest_Å": 2.38, "mean_Å": 2.52}, "Ta": {"count": 3, "shortest_Å": 2.52, "mean_Å": 2.66}, "W": {"count": 3, "shortest_Å": 2.63, "mean_Å": 2.87}}, "charge_e": 0.81, "volume_Å³": 2.9, "moment_μB": 0.0}, "jump_Å": 2.48, "neighbours_left_behind": 6, "other_atoms_that_moved_over_1_Å": ["Ta 2.0", "Si 1.8"], "band": [[0.0, 0.0], [0.0, 0.3], [0.0, 0.94], [0.0, 0.72], [0.1, 0.83], [0.1, 0.9], [0.2, 0.89], [0.7, 0.92], [1.3, 0.72], [2.0, 0.36], [2.5, 0.28]], "other_bands'_tops_eV": ["1.73", "1.71 (unfinished)", "1.84 (unfinished)", "1.85 (unfinished)"], "moved_with_spin": false, "rise_in_the_cell's_pressure_from_start_to_top_GPa": -0.04}, "notes_on_the_results": {"doubts": ["The motion across the top is chiefly that of other atoms, so the barrier of the hopping atom's own step may differ."]}}, {"cell": 2, "solution_energy_eV": {"r²SCAN": 0.84, "PBEsol": 0.8, "RPBE": 0.83}, "barrier_eV": {"r²SCAN": 2.08, "PBEsol": 2.01, "RPBE": 1.82}, "top_over_the_element_eV": {"r²SCAN": 2.92, "PBEsol": 2.81, "RPBE": 2.66}, "end_over_start_eV": {"r²SCAN": 1.81, "PBEsol": 1.74, "RPBE": 1.58}, "log10_of_the_hop's_rate_per_s": {"100 °C": {"r²SCAN": -15.2, "PBEsol": -14.3, "RPBE": -11.8, "spread": 3.4}, "400 °C": {"r²SCAN": -2.4, "PBEsol": -1.9, "RPBE": -0.5, "spread": 1.9}}, "in_r²SCAN": {"start's_distance_from_the_void_Å": 0.4, "at_the_start": {"neighbours": {"Si": {"count": 2, "shortest_Å": 2.21, "mean_Å": 2.27}, "Ta": {"count": 5, "shortest_Å": 2.48, "mean_Å": 2.73}, "W": {"count": 2, "shortest_Å": 2.41, "mean_Å": 2.55}}, "charge_e": 0.78, "volume_Å³": 2.5, "moment_μB": 0.0, "atoms_near": "Si -0.55 1.35 -1.66; Si -1.60 -1.34 1.01; W -1.11 1.17 1.79; Ta 2.02 0.31 -1.40; Ta 0.92 -0.90 2.19; Ta -1.49 -1.11 -1.91; W 1.54 1.84 1.21; Ta 0.51 -2.73 -0.42; Ta -2.84 1.40 -0.45; W -0.60 3.31 0.22; Si 0.84 -1.68 -2.83; W 3.42 -0.13 0.87"}, "host_atoms_displaced_over_1_Å_at_the_start": {}, "rise_in_the_cell's_pressure_on_insertion_GPa": 1.11, "estimated_change_at_a_relaxed_volume_eV": {"solution_energy": -0.03, "barrier": -0.07}, "at_the_top": {"neighbours": {"Si": {"count": 2, "shortest_Å": 2.32, "mean_Å": 2.38}, "Ta": {"count": 6, "shortest_Å": 2.41, "mean_Å": 2.87}, "W": {"count": 2, "shortest_Å": 2.51, "mean_Å": 2.91}}, "charge_e": 0.8, "volume_Å³": 2.8, "moment_μB": 0.0, "atoms_near": "Si -0.98 -0.60 2.02; Ta -0.68 -0.56 -2.24; Si 0.27 1.84 -1.57; W -0.03 1.74 1.81; Ta 1.35 -2.24 -0.73; Ta 1.76 -0.36 2.05; Ta -2.06 2.02 -0.59; Ta -3.01 -0.84 -0.66; Ta 2.69 0.81 -1.55; W -1.23 -3.03 -0.49; W 2.35 2.39 0.77; W -2.91 0.95 1.60"}, "moving_most_across_the_top": "the guest", "at_the_end": {"neighbours": {"Si": {"count": 1, "shortest_Å": 2.21, "mean_Å": 2.21}, "Ta": {"count": 7, "shortest_Å": 2.52, "mean_Å": 2.86}, "W": {"count": 3, "shortest_Å": 2.59, "mean_Å": 2.75}}, "charge_e": 0.8, "volume_Å³": 2.7, "moment_μB": 0.0}, "jump_Å": 2.11, "neighbours_left_behind": 3, "other_atoms_that_moved_over_1_Å": ["Si 1.9", "Ta 1.5"], "band": [[0.0, 0.0], [0.1, 0.23], [0.1, 0.59], [0.3, 1.15], [0.6, 1.78], [1.0, 2.02], [1.4, 1.94], [1.8, 1.77], [2.0, 1.77], [2.1, 1.76]], "other_bands'_tops_eV": ["2.54 (unfinished)", "2.57 (unfinished)", "2.57 (unfinished)", "2.59 (unfinished)", "3.07 (unfinished)"], "moved_with_spin": false, "rise_in_the_cell's_pressure_from_start_to_top_GPa": 1.07}}, {"cell": 2, "solution_energy_eV": {"r²SCAN": 1.36, "PBEsol": 1.27, "RPBE": 1.33}, "barrier_eV": {"r²SCAN": 0.84, "PBEsol": 0.91, "RPBE": 0.78}, "top_over_the_element_eV": {"r²SCAN": 2.2, "PBEsol": 2.17, "RPBE": 2.12}, "end_over_start_eV": {"r²SCAN": 0.06, "PBEsol": 0.08, "RPBE": 0.0}, "log10_of_the_hop's_rate_per_s": {"100 °C": {"r²SCAN": 1.6, "PBEsol": 0.7, "RPBE": 2.3, "spread": 1.6}, "400 °C": {"r²SCAN": 6.9, "PBEsol": 6.4, "RPBE": 7.3, "spread": 0.9}}, "in_r²SCAN": {"start's_distance_from_the_void_Å": 0.4, "at_the_start": {"neighbours": {"Si": {"count": 3, "shortest_Å": 2.24, "mean_Å": 2.47}, "Ta": {"count": 6, "shortest_Å": 2.35, "mean_Å": 2.72}, "W": {"count": 1, "shortest_Å": 2.48, "mean_Å": 2.48}}, "charge_e": 0.78, "volume_Å³": 2.5, "moment_μB": 0.0, "atoms_near": "Si 1.71 -0.93 -1.11; Ta -1.30 1.36 -1.41; Si -2.34 -0.68 -0.18; W 1.93 1.54 0.28; Ta -0.14 -2.50 0.41; Ta -1.35 0.29 2.16; Ta 1.90 -0.77 1.70; Si -0.46 2.51 0.95; Ta -0.61 -1.42 -2.42; Ta 1.29 1.15 -2.86; Si 0.70 3.21 -1.29"}, "host_atoms_displaced_over_1_Å_at_the_start": {}, "rise_in_the_cell's_pressure_on_insertion_GPa": 1.12, "estimated_change_at_a_relaxed_volume_eV": {"solution_energy": -0.03, "barrier": -0.04}, "at_the_top": {"neighbours": {"Si": {"count": 2, "shortest_Å": 2.29, "mean_Å": 2.38}, "Ta": {"count": 6, "shortest_Å": 2.33, "mean_Å": 2.88}, "W": {"count": 2, "shortest_Å": 2.4, "mean_Å": 2.75}}, "charge_e": 0.79, "volume_Å³": 2.7, "moment_μB": 0.0, "atoms_near": "Si -1.19 1.89 -0.49; Ta 1.67 -1.58 0.34; Ta -2.25 -0.41 0.56; W 1.58 1.00 -1.49; Si 0.83 -0.17 2.32; Si 0.95 -1.38 -2.43; Ta 0.35 2.60 1.50; W -0.74 -2.29 1.97; Ta -1.46 0.38 -2.72; Ta 2.82 0.99 1.02; Ta -0.78 -3.02 -1.18"}, "moving_most_across_the_top": "the guest", "at_the_end": {"neighbours": {"Si": {"count": 2, "shortest_Å": 2.17, "mean_Å": 2.28}, "Ta": {"count": 6, "shortest_Å": 2.41, "mean_Å": 2.74}, "W": {"count": 2, "shortest_Å": 2.63, "mean_Å": 2.85}}, "charge_e": 0.78, "volume_Å³": 2.6, "moment_μB": 0.0}, "jump_Å": 2.94, "neighbours_left_behind": 6, "other_atoms_that_moved_over_1_Å": [], "band": [[0.0, 0.0], [0.1, 0.09], [0.3, 0.23], [0.7, 0.38], [1.3, 0.58], [1.8], [2.5, 0.53], [2.8, 0.31], [2.9, 0.02]], "other_bands'_tops_eV": ["0.64", "0.64", "1.27 (unfinished)"], "moved_with_spin": false, "rise_in_the_cell's_pressure_from_start_to_top_GPa": 0.6}}, {"cell": 3, "doubts": ["Some of these results are doubtful; see the notes after them."], "solution_energy_eV": {"r²SCAN": 1.08, "PBEsol": 0.89, "RPBE": 1.02}, "barrier_eV": {"r²SCAN": 0.74, "PBEsol": 0.78, "RPBE": 0.83}, "top_over_the_element_eV": {"r²SCAN": 1.82, "PBEsol": 1.67, "RPBE": 1.85}, "end_over_start_eV": {"r²SCAN": 0.27, "PBEsol": 0.4, "RPBE": 0.39}, "log10_of_the_hop's_rate_per_s": {"100 °C": {"r²SCAN": 2.9, "PBEsol": 2.4, "RPBE": 1.7, "spread": 1.2}, "400 °C": {"r²SCAN": 7.6, "PBEsol": 7.3, "RPBE": 6.9, "spread": 0.7}}, "host_settled_by_eV": {"r²SCAN": 0.33}, "in_r²SCAN": {"start's_distance_from_the_void_Å": 0.9, "at_the_start": {"neighbours": {"Si": {"count": 2, "shortest_Å": 2.39, "mean_Å": 2.46}, "Ta": {"count": 5, "shortest_Å": 2.53, "mean_Å": 2.68}, "W": {"count": 2, "shortest_Å": 2.77, "mean_Å": 3.0}}, "charge_e": 0.8, "volume_Å³": 2.8, "moment_μB": 0.0, "atoms_near": "Si 1.08 2.09 0.45; Si -1.08 2.16 -0.76; Ta 1.15 0.95 -2.05; Ta 0.18 -1.80 1.82; Ta -2.57 0.19 0.36; Ta 0.17 -2.60 -0.92; W 2.54 -1.11 0.12; Ta -0.60 1.46 2.50; Si 1.71 0.24 2.44; W -1.69 0.65 -2.68; Si -2.34 -1.75 -1.57"}, "host_atoms_displaced_over_1_Å_at_the_start": {"Ta": 1}, "rise_in_the_cell's_pressure_on_insertion_GPa": 1.05, "estimated_change_at_a_relaxed_volume_eV": {"solution_energy": -0.04, "barrier": 0.02}, "at_the_top": {"neighbours": {"Si": {"count": 2, "shortest_Å": 2.16, "mean_Å": 2.22}, "Ta": {"count": 5, "shortest_Å": 2.41, "mean_Å": 2.82}, "W": {"count": 2, "shortest_Å": 2.71, "mean_Å": 2.77}}, "charge_e": 0.79, "volume_Å³": 2.7, "moment_μB": 0.0, "atoms_near": "Si 1.86 0.64 0.88; Si -1.79 0.67 -1.25; Ta -1.84 -1.32 0.81; Ta 1.90 -0.72 -1.53; W -1.88 1.61 1.11; W -0.74 -1.18 -2.46; Ta 1.23 2.22 -1.39; Ta 0.17 0.13 2.93; Ta 0.55 2.80 1.66"}, "moving_most_across_the_top": "the guest", "at_the_end": {"neighbours": {"Si": {"count": 2, "shortest_Å": 2.2, "mean_Å": 2.21}, "Ta": {"count": 5, "shortest_Å": 2.52, "mean_Å": 2.75}, "W": {"count": 3, "shortest_Å": 2.44, "mean_Å": 2.75}}, "charge_e": 0.78, "volume_Å³": 2.6, "moment_μB": 0.0}, "jump_Å": 2.26, "neighbours_left_behind": 3, "other_atoms_that_moved_over_1_Å": ["Si 1.9", "Ta 1.4", "Ta 1.3"], "band": [[0.0, 0.0], [0.1, 0.11], [0.1, 0.17], [0.2, 0.18], [0.2, 0.26], [0.4, 0.32], [1.0, 0.5], [1.6], [1.9, 0.47], [2.1, 0.28], [2.3, 0.19]], "other_bands'_tops_eV": ["0.61", "0.80", "0.80 (unfinished)", "0.80 (unfinished)"], "proposed_paths_that_gave_no_band": 1, "moved_with_spin": false, "rise_in_the_cell's_pressure_from_start_to_top_GPa": -0.38}, "notes_on_the_results": {"doubts": ["The host settled by 0.3 eV around this guest, so its cell is no longer quite the one that other guests met."]}}, {"cell": 3, "doubts": ["Some of these results are doubtful; see the notes after them."], "solution_energy_eV": {"r²SCAN": 0.89, "PBEsol": 0.86, "RPBE": 0.91}, "barrier_eV": {"r²SCAN": 1.43, "PBEsol": 1.28, "RPBE": 1.28}, "top_over_the_element_eV": {"r²SCAN": 2.31, "PBEsol": 2.14, "RPBE": 2.19}, "end_over_start_eV": {"r²SCAN": 1.28, "PBEsol": 1.13, "RPBE": 1.17}, "log10_of_the_hop's_rate_per_s": {"100 °C": {"r²SCAN": -6.4, "PBEsol": -4.4, "RPBE": -4.4, "spread": 2.0}, "400 °C": {"r²SCAN": 2.5, "PBEsol": 3.5, "RPBE": 3.6, "spread": 1.1}}, "host_settled_by_eV": {"r²SCAN": 0.33}, "in_r²SCAN": {"start's_distance_from_the_void_Å": 0.5, "at_the_start": {"neighbours": {"Si": {"count": 3, "shortest_Å": 2.17, "mean_Å": 2.31}, "Ta": {"count": 4, "shortest_Å": 2.47, "mean_Å": 2.7}, "W": {"count": 2, "shortest_Å": 2.74, "mean_Å": 2.84}}, "charge_e": 0.79, "volume_Å³": 2.7, "moment_μB": 0.0, "atoms_near": "Si 0.57 -0.46 -2.04; Si 0.42 2.12 0.81; Si 0.75 0.16 2.33; Ta -1.79 0.01 1.70; Ta 1.53 -1.93 0.73; Ta -0.61 1.92 -1.84; W -2.19 -0.33 -1.62; W 2.12 1.71 -1.08; Ta -1.48 -2.62 -0.07; W -1.80 2.98 0.82"}, "host_atoms_displaced_over_1_Å_at_the_start": {}, "rise_in_the_cell's_pressure_on_insertion_GPa": 1.06, "estimated_change_at_a_relaxed_volume_eV": {"solution_energy": -0.04, "barrier": 0.0}, "at_the_top": {"neighbours": {"Si": {"count": 2, "shortest_Å": 2.48, "mean_Å": 2.53}, "Ta": {"count": 3, "shortest_Å": 2.38, "mean_Å": 2.46}, "W": {"count": 3, "shortest_Å": 2.29, "mean_Å": 2.66}}, "charge_e": 0.79, "volume_Å³": 2.6, "moment_μB": 0.0, "atoms_near": "W -0.07 -1.69 -1.54; Ta 1.26 1.27 -1.57; Ta -0.03 -0.77 2.34; Si 2.08 0.82 1.06; Ta -2.38 0.72 0.49; W 0.03 2.13 1.39; Si -1.85 -1.73 0.47; Si 2.44 -1.03 -1.49; W -1.34 0.66 -2.77; Ta -0.85 3.14 -1.15; Ta 2.69 -2.14 0.94; Ta 0.08 -3.56 0.43"}, "moving_most_across_the_top": "the guest", "at_the_end": {"neighbours": {"Si": {"count": 2, "shortest_Å": 2.5, "mean_Å": 2.56}, "Ta": {"count": 4, "shortest_Å": 2.33, "mean_Å": 2.58}, "W": {"count": 3, "shortest_Å": 2.36, "mean_Å": 2.55}}, "charge_e": 0.78, "volume_Å³": 2.5, "moment_μB": 0.0}, "jump_Å": 2.45, "neighbours_left_behind": 5, "other_atoms_that_moved_over_1_Å": ["Si 1.0"], "band": [[0.0, 0.0], [0.3, 0.05], [0.5, 0.12], [0.5, 0.17], [0.5, 0.34], [0.9, 0.77], [1.4, 1.27], [1.9, 1.42], [2.5, 1.29]], "other_bands'_tops_eV": ["1.95", "1.95", "1.82 (unfinished)", "1.93 (unfinished)"], "moved_with_spin": false, "rise_in_the_cell's_pressure_from_start_to_top_GPa": 0.01}, "notes_on_the_results": {"doubts": ["The host settled by 0.3 eV around this guest, so its cell is no longer quite the one that other guests met."]}}], "run_times": ["a search for paths on the learned potential PET-MAD-S 1.6 (101 atoms): 2,846 s on 16 vCPUs (AMD EPYC).", "r²SCAN relaxations and elastic bands in our DFT code, for a guest in a void, 17 runs (101 atoms): 16 to 87 s each on one H100.", "searches for saddles and their ends with a learned potential, and not DFT, 8 runs (101 atoms): 58 to 129 s each on one shared H100.", "searches for lower electronic states, and single points in r²SCAN, PBEsol and RPBE, in our DFT code, 9 runs (100 to 101 atoms): 41 to 124 s each on one H100.", "a search for paths on the learned potential PET-MAD-S 1.6, 2 runs (101 atoms): 1,388 to 1,393 s each on 4 vCPUs (AMD EPYC).", "r²SCAN relaxation of an element's crystal in our DFT code (1 atoms): 8 s on 8 vCPUs (AMD EPYC).", "PBEsol relaxation of an element's crystal in our DFT code (1 atoms): 7 s on 8 vCPUs (AMD EPYC).", "RPBE relaxation of an element's crystal in our DFT code (1 atoms): 6 s on 8 vCPUs (AMD EPYC).", "searches for lower electronic states, and single points in r²SCAN, PBEsol and RPBE, in our DFT code, 2 runs (100 atoms): 38 to 43 s each on one H200."]}